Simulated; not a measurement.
{"formula": "Ti3MnB4", "space_group": "Pmmm", "property": "Bader charges", "method": {"name": "r²SCAN, with Bader's analysis of the density", "program": "our DFT code", "known_error": "In our tests on over 100 crystals, our DFT code's and VASP's mean charges of an element differed by 0.01 e in the median, and by about 0.3 e at most, in perchlorates, where our DFT code's match a calculation with all the electrons."}, "notes": ["Sites are numbered by element in the order of the structure's list, and are given only where an element's atoms differ by 0.05 e or more.", "A Bader charge is not an oxidation state: in a salt it's usually smaller, and in an alloy it also counts how the atoms share the space.", "Our own script averages the atoms' charges, and gives any maximum of the density on a bond between two like atoms of a non-metal or metalloid to those atoms.", "Electrons between the atoms, as in an electride, count as an atom's unless the density has a maximum there.", "The remaining notes are on the crystal's structure and ground state.", "r²SCAN can give a metal moments that are too large, or that the real one lacks, and can choose the wrong order."], "caution": "The crystal's structure or ground state is in some doubt; see the notes after the results.", "structure": {"cell": {"a": 3.017, "b": 3.164, "c": 8.154}, "sites": [["Ti", "1a", 0, 0, 0], ["Ti", "2s", 0.5, 0, 0.3203], ["Mn", "1g", 0, 0.5, 0.5], ["B", "2r", 0, 0.5, 0.2193], ["B", "2t", 0.5, 0.5, 0.1076]], "relaxed_in": "r²SCAN", "starting_structure": "a calculated one, made by putting other elements into a structure from the Materials Project or the Crystallography Open Database and relaxing it with the learned potential PET-OMat"}, "values": {"mean_charges_e": {"Ti": 1.46, "Mn": -0.68, "B": -0.93}, "charges_of_unlike_sites_e": {"Ti1": 1.55, "Ti2": 1.42, "B1": -1.03, "B2": -0.82}, "mean_basin_volumes_Å3": {"Ti": 8.7, "Mn": 15.1, "B": 9.2}}, "ground_state": {"method": "r²SCAN", "program": "our DFT code", "energy_above_hull_meV_per_atom": 17, "magnetic_order": "antiferromagnetic", "kind_of_order_is_decided_in_this_method": false}, "notes_on_the_results": {"notes": ["The remaining notes are on the crystal's structure and ground state.", "The magnetic order is undecided, since the lowest states are too close to rank with confidence."]}, "run_times": {"this_property": ["Our DFT code, r²SCAN single point with Bader charges (16 atoms, 576 k-points, spin-polarised): 34 s on 16 vCPUs (AMD EPYC)."]}}